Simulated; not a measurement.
{"formula": "Y11Ag4In9", "space_group": "Cmmm", "property": "plasma frequency and Fermi velocity", "method": {"name": "r²SCAN", "program": "The DFT code and BoltzTraP2 26.3.1", "known_error": "In our tests on 28 metals, its plasma frequencies missed the measured ones by 13% in the median and were mostly too high, most of all in the magnets Fe and FeSn, at 1.7 and 2.6 times the measured."}, "notes": ["BoltzTraP2 interpolated the bands from 437 irreducible k-points. The sums over the Fermi surface are at 300 K, without spin–orbit coupling. The plasma frequency is Drude's, unscreened. All electrons are taken to have one mean free path λ, which isn't calculated. Correlations that make electrons heavier are left out."], "structure": {"cell": {"a": 14.682, "b": 22.111, "c": 3.742}, "sites": [["Y", "2a", 0, 0, 0], ["Y", "4g", 0.3, 0, 0], ["Y", "4i", 0, 0.1615, 0], ["Y", "4i", 0, 0.3672, 0], ["Y", "8p", 0.2384, 0.1734, 0], ["Ag", "8q", 0.1511, 0.4, 0.5], ["In", "2c", 0.5, 0, 0.5], ["In", "8q", 0.1061, 0.2624, 0.5], ["In", "8q", 0.1421, 0.0728, 0.5]], "relaxed_in": "r²SCAN", "starting_structure": "a calculated one from the Alexandria database"}, "values": {"plasma_frequency_eV": 2.46, "rms_fermi_velocity_1e5_m_per_s": 3.08, "resistivity_times_mean_free_path_1e-16_ohm_m2": 28.2, "lowest_plasma_frequency_eV": 1.55, "highest_plasma_frequency_eV": 3.51, "resistivity_times_mean_free_path_along_best_axis_1e-16_ohm_m2": 14.7, "resistivity_times_mean_free_path_along_worst_axis_1e-16_ohm_m2": 65.2}, "ground_state": {"method": "r²SCAN", "program": "dft", "energy_above_hull_meV_per_atom": 7, "magnetic_order": "none"}, "notes_on_the_results": {"notes": ["The plasma frequency is 3.51 eV along c, 1.86 along a and 1.55 along b, with a root mean square of 2.46. On their own k-mesh, these sums have 0.62 states per eV and atom at the Fermi level.", "The resistivity times λ is 14.7 × 10⁻¹⁶ Ω m² along c, 43.7 along a and 65.2 along b, with a harmonic mean of 28.2."]}, "run_times": {"this_property": ["r²SCAN single point with band energies, 7 runs (24 atoms, 99 k-points): from 18 s (bands at 36 k-points) to 3.1 min (bands at 437 k-points) on 16 vCPUs, summing to 8.8 min.", "BoltzTraP2, band interpolation and Boltzmann transport, 4 runs (24 atoms): from 3 s (14 bands, 36 irreducible k-points) to 5 s (15 bands, 72 irreducible k-points) on 4 vCPUs (AMD EPYC), summing to 16 s.", "Together these used 2.4 vCPU-hours."]}}